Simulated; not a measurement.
{"formula": "TiCoIrGe", "space_group": "I-4m2", "property": "electric field gradients and quadrupole couplings", "method": {"name": "r²SCAN", "program": "dft", "known_error": "These runs use's own PAW data, which differ from the ground state's."}, "notes": ["The gradients are for atoms at rest. Vzz is the tensor's principal value of largest size. A coupling is the size of eQVzz/h, for the isotope's tabulated quadrupole moment Q (Stone, IAEA, INDC(NDS)-0833, 2021).", "Spin–orbit coupling is left out, which can move the gradients at and beside Ir. In our tests it moved some heavy elements' by next to nothing, and Bi's in Bi₂Se₃ by over half.", "The remaining notes are on the crystal's structure and ground state.", "r²SCAN puts the magnetic metals Cr, Fe and Co too low in energy beside many of their compounds, so one that has been made can seem unstable, most of all where that element is among its competing phases."], "caution": "Some of these results are doubtful; see the notes after them.", "structure": {"cell": {"a": 3.873, "c": 7.09}, "sites": [["Ti", "2a", 0, 0, 0], ["Co", "2c", 0, 0.5, 0.25], ["Ir", "2d", 0, 0.5, 0.75], ["Ge", "2b", 0, 0, 0.5]], "relaxed_in": "r²SCAN", "starting_structure": "a calculated one from the Alexandria database"}, "values": {"sites": {"Ti": {"Vzz_1e21_V_per_m2": -2.29, "asymmetry": 0.0, "isotope": "49Ti", "quadrupole_coupling_size_MHz": 13.7, "highest_NQR_line_MHz": 2.93}, "Co": {"Vzz_1e21_V_per_m2": -5.08, "asymmetry": 0.0, "isotope": "59Co", "quadrupole_coupling_size_MHz": 51.6, "highest_NQR_line_MHz": 11.1}, "Ir": {"Vzz_1e21_V_per_m2": -0.09, "asymmetry": 0.0, "Vzz_axis": "along c", "isotope": "191Ir", "quadrupole_coupling_size_MHz": 1.72, "highest_NQR_line_MHz": 0.859}, "Ge": {"Vzz_1e21_V_per_m2": 4.3, "asymmetry": 0.0, "isotope": "73Ge", "quadrupole_coupling_size_MHz": 20.4, "highest_NQR_line_MHz": 3.4}}}, "ground_state": {"method": "r²SCAN", "program": "dft", "energy_above_hull_meV_per_atom": 89, "magnetic_order": "none"}, "notes_on_the_results": {"notes": ["By Löwdin's projections in the DFT code, Ir's d orbitals hold 8.07 electrons, and dxy + dx²−y² − (dxz + dyz)/2 − dz² is −0.03, with z along the axis of Vzz. These counts move charge from anions to cations, so they compare only between sites with like neighbours, and to about 0.03 electron. A positive imbalance makes Vzz more positive, but uneven p orbitals, which aren't counted, often outweigh it.", "The gradient at Ir is less sure than the known error says.", "At Ti, Co and Ge, a coarser mesh of k-points may change the gradient by up to a quarter, or by 0.04 × 10²¹ V/m² where it is small."]}, "run_times": {"this_property": ["r²SCAN single point with electric field gradients (4 atoms, 21,296 k-points): 1.7 min on 4 vCPUs (Intel Xeon).", "r²SCAN single point with electric field gradients on a coarser k-mesh as a check (4 atoms, 7,776 k-points): 95 s on 4 vCPUs (Intel Xeon).", "r²SCAN single point (4 atoms, 3,888 k-points): 31 s on 4 vCPUs (AMD EPYC).", "Together these used 15 vCPU-minutes."]}}